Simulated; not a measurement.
{"formula": "ScMgSn2", "space_group": "P4/mmm", "property": "orbital make-up of the electronic states", "method": {"name": "r²SCAN, with Löwdin's projections of the states", "program": "our DFT code", "known_error": "In our tests on 61 crystals, our DFT code and VASP agreed within 0.05 eV on a centre and 1 point on a share nine times in ten, but another choice of orbitals often changes a share by 10 to 60% of itself, and typically moves a centre by 0.1 eV, or by 0.3 for an early metal's d and 0.7 for a metal's p."}, "notes": ["Our DFT code projects the states on free atoms' orbitals, made orthogonal by Löwdin's method, and our own script averages over energy, so counts and shares are approximate.", "A shell's centre is the mean energy of the middle 80% of its filled states, over all its element's atoms, and its marks are the means around their 10% and 90% points. Its count includes its share of the bonds, so a formally empty shell has one too.", "Energies are from the Fermi level, and states are counted down to −17 eV. A shell may have gaps between its marks, so its centre is a mean and needn't be a level. Weight in a distant band can pull a mark far out, and the centre too.", "Densities of states are of both spins, and are converged to about 5%, except beside narrow peaks and in dips. Those at the Fermi level are averaged over about 0.1 eV, so beside a steep edge they take in its tail.", "The rest of the states lies in shells that aren't named, such as most elements' outer s, or in no orbital, as between the atoms. Most metals' empty p shells aren't projected on, so their neighbours' counts and shares take in part of that weight.", "The d shell of Sc is wide enough to take in part of the neighbours' states, so its weight in the filled states and at the Fermi level can be too high.", "These states are calculated without spin–orbit coupling, which would split Sn 5p."], "structure": {"cell": {"a": 4.644, "c": 4.206}, "sites": [["Sc", "1a", 0, 0, 0], ["Mg", "1c", 0.5, 0.5, 0], ["Sn", "2e", 0, 0.5, 0.5]], "relaxed_in": "r²SCAN", "starting_structure": "a calculated one from the Alexandria database"}, "values": {"filled_shells": {"Sc 3d": {"electrons_per_atom": 2.1, "centre_eV": -1.94, "lower_mark_eV": -5.7, "upper_mark_eV": -0.3}, "Sn 5s": {"electrons_per_atom": 1.6, "centre_eV": -7.59, "lower_mark_eV": -9.9, "upper_mark_eV": -2.7}, "Sn 5p": {"electrons_per_atom": 3.1, "centre_eV": -3.16, "lower_mark_eV": -6.8, "upper_mark_eV": -0.9}}, "states_at_the_fermi_level_per_eV_per_atom": 0.54, "mean_states_per_eV_per_atom_in_ranges_from_the_fermi_level": {"−1.5 to 0 eV": 0.42, "−0.3 to 0 eV": 0.48, "0 to 0.3 eV": 0.48, "0 to 1.5 eV": 0.77}, "shares_at_the_fermi_level_percent": {"Sc 3d": 43, "Sn 5p": 35, "Sn 5s": 7, "the rest": 15}, "states_at_the_fermi_level_per_eV_per_atom_of_its_element": {"Sc 3d": 0.93, "Sn 5s": 0.077, "Sn 5p": 0.37}}, "ground_state": {"method": "r²SCAN", "program": "our DFT code", "energy_above_hull_meV_per_atom": 62, "magnetic_order": "none"}, "notes_on_the_results": {"notes": ["Within 1.5 eV of the Fermi level the density of states, per eV and atom and averaged over about 0.1 eV, is highest (1.30) at +1.35 eV. Within 1.5 eV of the Fermi level it is lowest (0.35) at −1.25 eV."]}, "run_times": {"this_property": ["Our DFT code, r²SCAN single point with density of states (4 atoms, 576 k-points, 3,136-point k-mesh for the density of states): 15 s on 4 vCPUs (AMD EPYC)."]}}